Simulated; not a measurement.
{"formula": "K3Na3CoF8", "space_group": "R-3m", "property": "effective masses", "method": {"name": "r²SCAN+U without spin–orbit coupling or phonons, as the bare bands' conductivity masses, averaged over each edge's carriers at 300 K", "program": "The DFT code and BoltzTraP2 26.3.1"}, "notes": ["A carrier's mass is the harmonic mean over directions.", "The distance to the next band is the least at one k-point, among the states within 0.1 eV of the edge.", "A density-of-states mass is that of one band with both spins which would hold as many carriers.", "The moments are held in their order, which a real crystal may have lost at 300 K. Another order, even of nearly the same energy, can halve or double a heavy mass.", "Values are capped at 50 mₑ. A heavier mass is only rough, and the interpolation's noise can make it far too light.", "These masses can depend strongly on the U, and with the same U two codes differed by a quarter in one of our tests. Real carriers in such a crystal may hop as small polarons, which are left out.", "Coordinates of k are in the reciprocal axes of the conventional cell.", "The remaining notes are on the crystal's structure and ground state.", "In our tests on five chlorides and bromides, the gap in r²SCAN with a U was up to 1.5 eV too narrow. We have tested no fluoride, whose gap may be several eV too narrow.", "r²SCAN+U can choose the wrong magnetic order, or give one to a crystal that really has none."], "caution": "Some of these results are doubtful; see the notes after them.", "structure": {"cell": {"a": 6.736, "c": 17.851}, "sites": [["K", "9d", 0.5, 0, 0.5], ["Na", "9e", 0.5, 0, 0], ["Co", "3a", 0, 0, 0], ["F", "6c", 0, 0, 0.2625], ["F", "18h", 0.1483, 0.8517, 0.0636]], "relaxed_in": "r²SCAN+U (U = 2.3 eV on Co)", "starting_structure": "a calculated one from the Alexandria database"}, "values": {"electron_mass_mₑ": "over 50", "electron_density_of_states_mass_mₑ": 13, "effective_density_of_conduction_states_at_300_K_per_cm3": 1.2e+21, "conduction_bottom_at": "Γ", "distance_to_the_next_conduction_band_of_its_spin_eV": 0.38, "distance_to_the_conduction_bottom_of_the_other_spin_eV": 0.27, "hole_mass_mₑ": "over 50", "hole_masses_by_direction_mₑ": {"in the ab plane": "over 50", "along c": "over 50"}, "hole_density_of_states_mass_mₑ": 27, "effective_density_of_valence_states_at_300_K_per_cm3": 3.6e+21, "valence_top_at": "zone-boundary point k = (0, 0.5, 1)", "distance_to_the_next_valence_band_of_its_spin_eV": 0.0, "distance_to_the_valence_top_of_the_other_spin_eV": 0.81}, "ground_state": {"method": "r²SCAN+U", "program": "dft", "energy_above_hull_meV_per_atom": 47, "magnetic_order": "ferromagnetic", "kind_of_order_is_decided_in_this_method": false}, "notes_on_the_results": {"notes": ["Electrons, whose edge lies at Γ: 140 mₑ in all directions. Their density-of-states mass, that of one band with both spins which would hold as many carriers as all their valleys do, is 13.5 mₑ. At the edge's own wavevector, the next band of its spin lies 0.38 eV higher. Among the states within 0.1 eV of the edge, that vertical distance is no smaller. The other spin's edge lies about 0.27 eV higher.", "Holes, whose edge lies at the zone-boundary point k = (0, 0.5, 1): 130 mₑ in the ab plane and 540 along c, with a harmonic mean of 180. Their density-of-states mass, that of one band with both spins which would hold as many carriers as all their valleys do, is 27.2 mₑ. At the edge's own wavevector, the next band of its spin lies 0.04 eV lower. Among the states within 0.1 eV of the edge, that vertical distance falls to zero. The other spin's edge lies about 0.81 eV lower.", "HSE06 puts the valence top near k = (0.33, 0, 1.33), so the holes' masses may differ from these.", "HSE06 puts the conduction bottom in the other spin, so the electrons' masses may differ from these.", "The remaining notes are on the crystal's structure and ground state.", "The magnetic order is undecided, since the lowest states are too close to rank with confidence."], "on_the_method": {"known_error": "We have no test on magnets or on bands as narrow as its electrons' and holes', whose masses depend strongly on the functional and the U, and whose real carriers often hop as small polarons."}}, "run_times": {"this_property": ["r²SCAN+U single point with band energies, 4 runs (15 atoms, 6×6×6 k-mesh, spin-polarised): from 23 s (bands at 32 k-points) to 61 s (bands at 320 k-points) on 16 vCPUs (Intel Xeon), summing to 2.6 min.", "BoltzTraP2, band interpolation and Boltzmann transport (15 atoms, 5 bands, 54 irreducible k-points): 4 s on 4 vCPUs (AMD EPYC).", "Together these used 42 vCPU-minutes."]}}